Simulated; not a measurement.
{"fragment": "CH3NCH", "formula": "C2H4N", "face": "NiAl(100)", "about": "Part of a network of reactions for the thermal atomic layer deposition of NiAl on itself. The slab was cut from the crystal at rev-vdW-DF2's lattice (a = 2.881 Å), and is 8.6 Å thick, with its lowest 57% of atoms held and Al outermost. In rev-vdW-DF2 its surface energy is 26% above that of the lowest face that was tried, (110), at chemical potentials midway between those of the film's equilibria with its two neighbouring solids. In rev-vdW-DF2's tests of this slab with Cl, CO and an adatom, a finer k-mesh than the energies' moved an energy of adsorption by up to 0.02 eV (1.4%), a wider cell (where the site was the same) by 0.007 eV (0.4%), and more held layers by 0.03 eV (1.9%), where the percentages are of those energies' mean size.", "method": "Plane-wave PAW DFT. rev-vdW-DF2 made the structures and vibrations, from starts that learned potentials proposed, and r²SCAN+rVV10, optB88-vdW and RPBE are single points on those structures. optB88-vdW is close kin to rev-vdW-DF2, so their agreement shows little, and RPBE has no dispersion, so it binds large fragments too weakly. A star marks what is adsorbed. Each fragment is alone in its cell on a clean face, where a film that grows is crowded and rough. Energies are electronic, with no zero-point energy unless they say so. The slab is Al48Ni36, with its lowest 48 atoms held, in a cell of 1.00 nm² by 25 Å, with a dipole correction. Its k-mesh is 2×2 shifted for structures and 3×3 shifted for energies, which are extrapolated from a Gaussian smearing of 0.2 eV. Each energy had a search for lower electronic states. rev-vdW-DF2's also tested for a magnet, and the other methods have spin only where it found one. Free molecules and solids were relaxed in rev-vdW-DF2 too, in cells and meshes of their own, and each method has one cutoff for them and the slab. Atoms count as bonded within 1.22 times the sum of their covalent radii plus 0.1 Å, and hollows of different stacking aren't told apart. Wavenumbers are with the slab held still, so by the reduced mass the stretch of a bond to one of its atoms is too low, by up to about half where that atom is much the lighter.", "search": "The learned potential PET-MAD relaxed 112 starts, which were made by docking it at random sites. It then tried 64 changes to the lowest. Another learned potential relaxed 144 more starts. DFT relaxed 2 of the proposed structures.", "known_errors": ["Against 9 binding energies of H, O and small molecules on Ru, Rh and Ir, derived from measurements, the mean absolute error was 0.33 eV (29% of the mean size) in rev-vdW-DF2, 0.49 (43%) in r²SCAN+rVV10, 0.33 (29%) in optB88-vdW and 0.29 (25%) in RPBE. In rev-vdW-DF2, all of them were too strong. RPBE's error is mostly that of NH₃ and two alkanes, which it binds too weakly or not at all. In rev-vdW-DF2, 7 differences between them of over 0.2 eV (0.61 on average) were 25% off, and 100% had the right sign. So rev-vdW-DF2 missed our pass mark (0.2 eV and 25%, with differences under 50% off and 85% right in sign). Trends between faces are barely tested. No measured case had a halogen, a precursor or a large ligand, or was on Mo or a compound.", "A random 75 early fragments were searched again, about three times as hard and from another seed. In rev-vdW-DF2 that found a state over 0.1 eV lower (3% of a mean formation energy) in 6 of them, by at most 0.8 eV. The larger ones among them had had about 50 to 65 starts on PET-MAD, where later ones have 112."], "formation_energy_eV": {"reaction": "2 CH4(g) + NH3(g) → CH3NCH* + 3.5 H2(g)", "rev-vdW-DF2": 0.63, "r²SCAN+rVV10": 0.88, "optB88-vdW": 0.48, "RPBE": 1.66, "range": "1.18 eV, 129% of their mean size (0.40 eV without RPBE)", "signs": "agree"}, "in_rev-vdW-DF2": {"bonded": "C to 2 Al; N to 2 Al", "bonds_to_the_slab_Å": {"C1–Al(s)": [2.04, 2.04], "N3–Al(s)": [2.0, 2.0]}, "own_bonds_Å": {"C1–H2": 1.1, "C1–N3": 1.53, "N3–C4": 1.48, "C4–H5": 1.1, "C4–H6": 1.1, "C4–H7": 1.1}, "bader_charge_e": -2.18, "bader_charges_e": {"C1": -1.01, "H2": 0.01, "N3": -1.49, "C4": 0.31, "H5": 0.0, "H6": 0.0, "H7": 0.0}, "work_function_eV": {"clean": 4.22, "with_it": 3.9}, "largest_move_of_a_slab_atom_Å": 0.28, "wavenumbers_cm-1": "126 184 265 301 352 378 487 601 684 776 1029 1099 1107 1214 1391 1426 1451 2898 2957 2964 2982", "poses_and_their_eV_above_it_on_the_structures_mesh": [["C to 2 Al; N to 2 Al", 0.0], ["C to 1 Al; N to 1 Al", 0.5]], "structure_Å": "C1 0.00 0.00 1.38; H2 -0.20 -0.30 2.42; N3 0.85 1.27 1.36; C4 1.17 1.75 2.72; H5 0.25 1.98 3.28; H6 1.78 2.66 2.65; H7 1.73 0.98 3.28; Al(s) -1.56 0.12 0.06; Al(s) 0.71 -1.39 0.06; Al(s) 0.05 2.50 0.00; Al(s) 2.29 1.00 0.00"}, "run_times": ["a search for a fragment's poses with the learned potential PET-MAD (91 atoms): 519 s on 16 vCPUs (AMD EPYC).", "relaxations with a learned potential, and not DFT (91 atoms): 26 s on one shared H100.", "rev-vdW-DF2 relaxation of a slab, 3 runs (84 to 91 atoms): 53 to 117 s each on 16 vCPUs (Intel Xeon).", "rev-vdW-DF2 single point on a slab, with a search for lower electronic states, 3 runs (84 to 91 atoms): 25 to 589 s each on 16 vCPUs (AMD EPYC, Intel Xeon).", "r²SCAN+rVV10 single point on a slab, with a search for lower electronic states, 2 runs (84 to 91 atoms): 126 to 214 s each on 16 vCPUs (AMD EPYC, Intel Xeon).", "optB88-vdW single point on a slab, with a search for lower electronic states, 2 runs (84 to 91 atoms): 37 to 59 s each on 16 vCPUs (AMD EPYC, Intel Xeon).", "RPBE single point on a slab, with a search for lower electronic states, 2 runs (84 to 91 atoms): 58 to 74 s each on 16 vCPUs (Intel Xeon).", "rev-vdW-DF2 force constants of an adsorbate by finite differences in the DFT code, 2 runs (91 atoms): 327 to 352 s each on 16 vCPUs (AMD EPYC, Intel Xeon)."]}